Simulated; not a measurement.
{"formula": "Sc2PoS2", "space_group": "Immm", "property": "relaxed structure and formation energy", "method": {"name": "r²SCAN+rVV10", "program": "our DFT code", "known_error": "On compounds with a large volume per atom in our tests, it missed measured formation enthalpies by 0.06 eV per atom and volumes by 1.7% on average."}, "notes": ["A learned potential took the relaxation's first steps, and DFT finished it. No distortion of lower symmetry was looked for, except any that an order of spins or orbitals brings, so the crystal may be unstable against one.", "The values with spin–orbit coupling rest on a further run, with no atom moved. All the others leave it out. In our tests on six compounds, our DFT code and VASP differed by 0.01 eV per atom on average in the coupling's effect on the formation energy.", "The hull is built from a list of measured and predicted phases of these elements, in the same method. Most of those were relaxed by a learned potential and then loosely by DFT, which in a few left the potential's cell as it was.", "In our tests the cohesive energies of 22 transition metals missed by 0.4 eV per atom on average, and a compound carries its elements' errors in proportion.", "Without spin–orbit coupling, which lowers free atoms of Tl, Pb, Bi and Po, the cohesive energy is too high.", "The density takes Po's mass number as 209.", "Our list of phases has no other structure of this formula, so none was compared.", "Nearly all the compounds of Po from which the hull is built are copies of like elements' compounds, so a missing competing phase is likelier than usual.", "Polonium has no stable isotope, so this crystal is radioactive.", "Its two gaps alone don't show whether spin–orbit coupling has inverted the bands.", "Without spin–orbit coupling, the gap in r²SCAN+rVV10 of a compound of Pb, Bi or Po can be far wider than the real one, as it is in PbTe and Bi₂Te₃.", "With spin–orbit coupling a gap in r²SCAN+rVV10 is usually too narrow, unless the bands are inverted, so it needn't be nearer the real one than the gap without."], "caution": "Some of these results are doubtful; see the notes after them.", "values": {"formation_energy_eV_per_atom": -1.813, "energy_above_hull_meV_per_atom": 36, "cohesive_energy_eV_per_atom": 5.22, "band_gap_eV": 0.64, "gap_is_direct": false, "least_direct_gap_eV": 1.08, "density_g_per_cm3": 4.71, "volume_Å3_per_atom": 25.6, "magnetic_order": "none", "formation_energy_with_spin_orbit_eV_per_atom": -1.777, "band_gap_with_spin_orbit_eV": 0.35, "least_direct_gap_with_spin_orbit_eV": 0.8, "dimensions_of_bonding": 3, "is_polar": false, "nearest_neighbours_Å": {"Sc–S": 2.56, "Sc–Po": 2.97}, "neighbours": {"Sc": "4 S (2 at 2.56 and 2 at 2.57 Å) and 2 Po at 2.97 Å [ScS₄, all to one side, with angles of 86, 100 and 167°]", "Po": "4 Sc at 2.97 Å [square, angles 83 to 97°]", "S": "4 Sc (2 at 2.56 and 2 at 2.57 Å)"}, "shortest_distances_of_other_pairs_Å": {"Sc–Sc": 3.76, "Po–Po": 3.94}, "lowest_mixture_of_other_formulas": [{"formula": "Sc3S4", "space_group": "C2/m", "share_of_atoms": 0.7, "formation_energy_eV_per_atom": -2.242, "structure_is_by_analogy": true}, {"formula": "Sc2Po3", "space_group": "Fddd", "share_of_atoms": 0.25, "formation_energy_eV_per_atom": -1.113, "structure_is_by_analogy": true}, {"formula": "Po", "space_group": "P3_221", "share_of_atoms": 0.05, "formation_energy_eV_per_atom": -0.024, "lies_below_the_elements_reference": true, "structure_is_by_analogy": true}], "energy_above_that_mixture_meV_per_atom": 36}, "structure": {"cell": {"a": 3.941, "b": 5.076, "c": 12.798}, "sites": [["Sc", "4i", 0, 0, 0.1737], ["Po", "2b", 0, 0.5, 0.5], ["S", "4j", 0.5, 0, 0.3029]], "relaxed_in": "r²SCAN+rVV10", "before_relaxation": {"source": "a guess, made by putting other elements into another crystal's structure, with its cell estimated from like compounds, by learned potentials and a fit to DFT's volumes", "space_group": "Immm", "cell": {"a": 3.965, "b": 5.12, "c": 12.76}, "sites": [["Sc", "4i", 0, 0, 0.1754], ["Po", "2b", 0, 0.5, 0.5], ["S", "4j", 0.5, 0, 0.3032]]}}, "notes_on_the_results": {"notes": ["With a gap as narrow as this crystal's, r²SCAN+rVV10 can put the wrong valley lowest, as it does in Ge.", "Through its 4 S, Sc shares edges with 4 Sc, and corners with 4 Sc (Sc–S–Sc 100 to 167°). That count leaves out Po.", "The formation energy is relative to hcp Sc (ferromagnetic in r²SCAN+rVV10, unlike the real metal; the moments lower that metal by about 40 meV per Sc atom), simple cubic Po and orthorhombic S₈.", "The relaxed crystal is itself among the listed phases, one built by analogy with a form of Y₂TeS₂.", "No moments survive from a start with parallel spins.", "The band gap is indirect, from Γ to a point near k = (0.27, 0, 1). The least direct gap lies at Γ. Here k is in the reciprocal axes of the conventional cell."]}, "run_times": {"relaxation_and_ground_state": ["The learned potential PET-MAD, first guess at the structure, which DFT may not use (5 atoms): 13 s on 4 vCPUs (Intel Xeon).", "Our DFT code, r²SCAN+rVV10 single point, 4 runs (5 atoms): from 9 s (120 k-points) to 29 s (72 k-points, spin-polarised) on 4 vCPUs (Intel Xeon), summing to 77 s.", "Our DFT code, r²SCAN+rVV10 relaxation (5 atoms, 144 k-points, 7 steps): 47 s on 4 vCPUs (Intel Xeon).", "Our DFT code, r²SCAN+rVV10 single point with band energies, 3 runs (5 atoms, 200 k-points): from 12 s (bands at 10 k-points) to 25 s (bands at 185 k-points) on 4 vCPUs (Intel Xeon), summing to 51 s.", "Our DFT code, r²SCAN+rVV10+SOC single point with band energies (5 atoms, 120 k-points, bands at 11 k-points): 41 s on 4 vCPUs (Intel Xeon).", "Our DFT code, r²SCAN+rVV10+SOC single point with band energies (5 atoms, 120 k-points, with a search for the band edges over many further k-points): 53 s on 16 vCPUs (Intel Xeon).", "Together these used 29 vCPU-minutes."]}}